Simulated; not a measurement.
{"formula": "Al2CS", "space_group": "P-4m2", "property": "point defect", "of": {"defect": "N on C's site"}, "method": {"name": "r²SCAN supercell at one k-point, searched from several starting structures in PBEsol, corrected for its size, and set against HSE06's band edges", "program": "VASP 6.6.1, with our DFT code for the band edges and the permittivity, and pydefect 0.10.1 for the correction"}, "notes": ["Charges from +1 to −1 were calculated, in a supercell of 64 atoms whose images lie 10.3 Å apart. There, at one mean-value k-point, away from Γ, VASP relaxed nine defect structures with PBEsol, and then, with r²SCAN, the best at each charge that the defect held. A relaxation stops, often at its first step in the second functional, once it is predicted to gain under 4 meV more in the first or 8 meV in the second, and that gain is counted. One that runs out of steps may have up to 50 meV left. The size correction (after Kumagai and Oba) uses a static permittivity of 9.4 to 11.0 by axis.", "Aligned by the mean electrostatic potential, HSE06's valence-band top lies 0.46 eV below r²SCAN's, and its conduction-band bottom 0.08 eV below r²SCAN's, whose gap is 0.80 eV with the supercell's settings. Unless it is said below, a deep level stays put while those edges move, so its depth changes by that edge's shift.", "Only the nearest neighbours are listed, so longer bonds may be left out."], "caution": "Some of these results are doubtful; see the notes after them.", "structure": {"cell": {"a": 3.443, "c": 5.131}, "sites": [["Al", "2g", 0, 0.5, 0.1885], ["C", "1a", 0, 0, 0], ["S", "1c", 0.5, 0.5, 0.5]], "relaxed_in": "r²SCAN", "starting_structure": "a calculated one from the Open Quantum Materials Database"}, "values": {"host_band_gap_eV": 1.19, "stable_charges": [1, 0], "transition_levels": [{"charges": "+1/0", "above_valence_band_eV": 1.15, "below_conduction_band_eV": 0.04, "kind": "shallow donor"}], "formation_energy_with_fermi_level_at_valence_band_top_eV": {"+1": -1.08, "0": 0.07}, "formation_energy_with_fermi_level_in_mid_gap_eV": -0.48, "growth_for_these_energies": {"favours_the_defect": "most", "chemical_potentials_from_elements_at_0_K_eV": {"N": -3.26, "C": -0.51}, "in_equilibrium_with": ["the phases into which the crystal would decompose, in its place", "elemental Al", "solid Al₄C₃ from the Materials Project", "solid AlN from the Materials Project"]}}, "ground_state": {"method": "r²SCAN", "program": "our DFT code", "energy_above_hull_meV_per_atom": 48, "magnetic_order": "none"}, "notes_on_the_results": {"notes": ["The level (+1/0) is shallow: no deeper state of its electron was found by a search that began in PBEsol, and a hydrogen-like model with a calculated band mass of 0.28 free-electron masses binds it by roughly 0.039 eV.", "At a charge of +1, it has 4 Al at 1.98 Å, where C had 4 Al at 1.97 Å.", "These energies put the crystal 25 meV per atom above its competing phases of other formulas, which is within the functional's error, so it is taken as level with them, which narrows the chemical potentials' range or fixes them.", "At a charge of −1 the extra electrons spread widely from each of the search's usual starting structures that settled in PBEsol, whose conduction band lies too low. So three distorted starting structures were relaxed again at a k-point where that band lies 1.23 eV higher. None gave a settled structure with those electrons localised in the gap. A DX centre isn't ruled out.", "N₂ is taken as no richer than at 1000 K and 1 bar, and all else is at 0 K. With the Fermi level less than 1.08 eV above the valence-band top its energy is below zero, so it would form until it had pushed the Fermi level back.", "The remaining notes are on the crystal's structure and ground state.", "The crystal lies 48 meV per atom above another structure of this formula, one from OQMD in space group I-42d.", "At its size, the gap in r²SCAN is typically 20 to 40% too narrow, by our tests, and can be under half the real one."], "on_the_method": {"known_error": "Twenty donors' levels were 0.15 eV from measured ones on average, but the seven deeper than 0.1 eV were 0.4 off and the worst 1.4; formation energies were 0.5 eV off for Schottky and Frenkel pairs, nearly all in halides, and a like calculation of neutral oxygen vacancies was 0.8 eV off."}}, "run_times": {"this_property": ["Our DFT code, r²SCAN single point (4 atoms, 150 k-points): 5 s on 4 vCPUs (Intel Xeon).", "Our DFT code, HSE06 single point with band energies (4 atoms, 256 k-points, bands at 1 k-point): 13 s on 16 vCPUs (Intel Xeon).", "Our DFT code, r²SCAN single point with band energies (4 atoms, 432 k-points, bands at 4 k-points): 8 s on 4 vCPUs (Intel Xeon).", "Our DFT code, r²SCAN DFPT Γ-point phonons, permittivity and Born charges with their ground state (4 atoms, 256 k-points, further k-points of its own for the field's response): 20 s on 4 vCPUs (AMD EPYC).", "pydefect, finite-size charge corrections, 8 runs: 2 to 3 s each on 4 vCPUs, summing to 17 s.", "Its runs, timed or not, include those on the perfect crystal, and any on an element, but not those behind its hull of competing phases."]}}